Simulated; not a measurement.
{"formula": "Rb2NaCrI6", "space_group": "C2/m", "property": "relaxed structure and formation energy", "method": {"name": "r²SCAN+U+rVV10 (U = 1 eV on Cr)", "program": "our DFT code", "known_error": "On oxides and halides with a U in our tests, it missed measured formation enthalpies by 0.03 eV per atom and volumes by 2% on average. Its competing phases and elements may have used any of our builds. Put on one zero, their energies agreed within 0.13 meV per atom in nine of ten, but about one magnetic run in fifty ended in another state."}, "notes": ["A learned potential took the relaxation's first steps, and DFT finished it. No distortion of lower symmetry was looked for, except any that an order of spins or orbitals brings, so the crystal may be unstable against one.", "The values with spin–orbit coupling rest on a further run, with no atom moved and the spins started along c. All the others leave it out. In our tests on six compounds, our DFT code and VASP differed by 0.01 eV per atom on average in the coupling's effect on the formation energy.", "The hull is built from a list of measured and predicted phases of these elements, in the same method. Most of those were relaxed by a learned potential and then loosely by DFT, which in a few left the potential's cell as it was.", "The energies of the metals with a U, and of O₂, F₂ and Cl₂, each have a shift that is fitted to measured formation enthalpies.", "A label such as I1 counts that element's sites, in the structure's order.", "The formation energy is relative to bcc Rb, bcc Na, Cr's fitted energy and solid I₂.", "Our list of phases has no other structure of this formula, so none was compared.", "Its gap is called direct or indirect in the zone of the magnetic cell, which is twice as large as the crystal's primitive cell and folds its bands.", "In our tests on five chlorides and bromides, the gap in r²SCAN with a U was up to 1.5 eV too narrow.", "With spin–orbit coupling a gap in r²SCAN+U+rVV10 is usually too narrow, so it needn't be nearer the real one than the gap without.", "r²SCAN+U+rVV10 can choose the wrong magnetic order, or give one to a crystal that really has none."], "caution": "Some of these results are doubtful; see the notes after them.", "structure": {"cell": {"a": 13.445, "b": 8.017, "c": 7.459, "beta": 102.83}, "sites": [["Rb", "4i", 0.3319, 0, 0.2657], ["Na", "2a", 0, 0, 0], ["Cr", "2c", 0, 0, 0.5], ["I", "4i", 0.1733, 0, 0.7873], ["I", "8j", 0.0866, 0.2434, 0.3199]], "relaxed_in": "r²SCAN+U+rVV10 (U = 1 eV on Cr)", "before_relaxation": {"source": "a calculated one, made by putting other elements into a structure from the Materials Project or the Crystallography Open Database and relaxing it with the learned potential PET-OMat", "space_group": "P-3m1", "cell": {"a": 8.214, "c": 7.734}, "sites": [["Rb", "2d", "1/3", "2/3", 0.3376], ["Na", "1a", 0, 0, 0], ["Cr", "1b", 0, 0, 0.5], ["I", "6i", 0.1585, 0.8415, 0.7085]]}}, "values": {"formation_energy_eV_per_atom": -1.189, "energy_above_hull_meV_per_atom": 16, "band_gap_eV": 1.42, "gap_is_direct": false, "least_direct_gap_eV": 1.44, "density_g_per_cm3": 4.27, "volume_Å3_per_atom": 39.2, "magnetic_order": "antiferromagnetic", "kind_of_order_is_decided_in_this_method": true, "net_moment_μB_per_formula_unit": 0.0, "formation_energy_with_spin_orbit_eV_per_atom": -1.175, "band_gap_with_spin_orbit_eV": 1.18, "dimensions_of_bonding": 3, "is_polar": false, "nearest_neighbours_Å": {"Cr–I": 2.77, "Na–I": 3.1, "Rb–I": 3.67}, "neighbours": {"Rb": "9 I at 3.67 to 4.03 Å", "Na": "6 I at 3.10 Å [NaI₆ octahedron, angles 78 to 102°]", "Cr": "6 I (4 at 2.77 and 2 at 2.79 Å) [CrI₆ octahedron]", "I1": "1 Cr at 2.79 Å, 1 Na at 3.10 Å and 3 Rb (1 at 3.73 and 2 at 4.03 Å)", "I2": "1 Cr at 2.77 Å, 1 Na at 3.10 Å and 3 Rb (1 at 3.67, 1 at 3.93 and 1 at 3.94 Å)"}, "shortest_distances_of_other_pairs_Å": {"Na–Cr": 3.73}, "lowest_mixture_of_other_formulas": [{"formula": "CrI3", "space_group": "P3_112", "share_of_atoms": 0.4, "formation_energy_eV_per_atom": -0.566, "structure_is_from": "the Materials Project"}, {"formula": "RbI", "space_group": "Fm-3m", "share_of_atoms": 0.4, "formation_energy_eV_per_atom": -1.71, "structure_is_from": "the Materials Project"}, {"formula": "NaI", "space_group": "Fm-3m", "share_of_atoms": 0.2, "formation_energy_eV_per_atom": -1.472, "structure_is_from": "the Materials Project"}], "energy_above_that_mixture_meV_per_atom": 16}, "notes_on_the_results": {"notes": ["The crystal's relaxation began in space group P-3m1 with 10 atoms in the primitive cell, and didn't keep that symmetry.", "Through its 6 I, Na shares faces with 2 Cr. Through its 6 I, Cr shares faces with 2 Na. That count leaves out Rb.", "Occupations of the d shells' natural orbitals, out of 1 for each spin, with U = 1 eV on Cr: Cr, majority 0.99 × 3, 0.54, 0.50 and minority 0.24, 0.23, 0.06 × 3.", "Its band edges weren't searched for again with spin–orbit coupling, so its gap with that may be too wide."]}, "run_times": {"relaxation_and_ground_state": ["Our DFT code, r²SCAN+U+rVV10 single point, 4 runs (spin-polarised): from 16 s (10 atoms, 48 k-points, light settings) to 31 s (10 atoms, 3×3×3 k-mesh) on 4 vCPUs, summing to 94 s.", "Our DFT code, r²SCAN+U+rVV10 single point, 9 runs (spin-polarised, light settings): from 8 s (10 atoms, 5×5×5 k-mesh) to 35 s (20 atoms, 24 k-points) on 16 vCPUs (Intel Xeon), summing to 3.3 min.", "Our DFT code, r²SCAN+U+rVV10 relaxation, 5 runs (spin-polarised): from 9 s (10 atoms, 5×5×5 k-mesh, 2 steps) to 97 s (20 atoms, 72 k-points, 8 steps) on 16 vCPUs (Intel Xeon), summing to 4.0 min.", "Our DFT code, r²SCAN+U+rVV10 single point with band energies, 3 runs (20 atoms, spin-polarised): from 28 s (12 k-points, bands at 13 k-points) to 1.8 min (72 k-points, bands at 80 k-points) on 16 vCPUs (Intel Xeon), summing to 4.0 min.", "Our DFT code, r²SCAN+U+rVV10+SOC single point with band energies (20 atoms, 12 k-points, bands at 13 k-points): 77 s on 16 vCPUs (Intel Xeon).", "Together these used 3.5 vCPU-hours."]}}